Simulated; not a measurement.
{"formula": "CsRbBr2", "space_group": "P4/mmm", "property": "orbital make-up of the electronic states", "method": {"name": "r²SCAN+rVV10, with Löwdin's projections of the states", "program": "our DFT code", "known_error": "In our tests on 61 crystals, our DFT code and VASP agreed within 0.05 eV on a centre and 1 point on a share nine times in ten, but another choice of orbitals often changes a share by 10 to 60% of itself, and typically moves a centre by 0.1 eV, or by 0.3 for an early metal's d and 0.7 for a metal's p."}, "notes": ["Our DFT code projects the states on free atoms' orbitals, made orthogonal by Löwdin's method, and our own script averages over energy, so counts and shares are approximate.", "A shell's centre is the mean energy of the middle 80% of its filled states, over all its element's atoms, and its marks are the means around their 10% and 90% points. Its count includes its share of the bonds, so a formally empty shell has one too.", "Energies are from the valence-band top, and states are counted down to −17 eV. A shell may have gaps between its marks, so its centre is a mean and needn't be a level. Weight in a distant band can pull a mark far out, and the centre too.", "The shares of the highest filled and the lowest empty state are means over any states that are degenerate with them. Those within 0.3 eV can differ, since a flatter band nearby can outweigh that state.", "The empty d shell of Cs isn't projected on, so the other atoms' shares take in part of that weight.", "These states are calculated without spin–orbit coupling, which would split Br 4p, Cs 5p and Rb 4p.", "The remaining notes are on the crystal's structure and ground state.", "The gap of a halide in r²SCAN+rVV10 is typically 25 to 35% too narrow, by our tests."], "caution": "Some of these results are doubtful; see the notes after them.", "values": {"filled_shells": {"Cs 5p": {"electrons_per_atom": 6.0, "centre_eV": -6.1, "lower_mark_eV": -6.2, "upper_mark_eV": -6.0}, "Rb 4p": {"electrons_per_atom": 6.0, "centre_eV": -9.01, "lower_mark_eV": -9.1, "upper_mark_eV": -9.0}, "Br 4p": {"electrons_per_atom": 5.8, "centre_eV": -0.37, "lower_mark_eV": -0.7, "upper_mark_eV": -0.1}}, "shares_within_0.3_eV_of_the_valence_band_top_percent": {"Br 4p": 96, "the rest": 4}, "shares_within_0.3_eV_of_the_conduction_band_bottom_percent": {"Br 4p": 2, "the rest": 98}, "shares_of_the_highest_filled_state_percent": {"Br 4p": 97, "the rest": 3}, "shares_of_the_lowest_empty_state_percent": {"the rest": 100}}, "structure": {"cell": {"a": 4.991, "c": 7.059}, "sites": [["Cs", "1a", 0, 0, 0], ["Rb", "1d", 0.5, 0.5, 0.5], ["Br", "1b", 0, 0, 0.5], ["Br", "1c", 0.5, 0.5, 0]], "relaxed_in": "r²SCAN+rVV10", "starting_structure": "a calculated one from the Open Quantum Materials Database"}, "ground_state": {"method": "r²SCAN+rVV10", "program": "our DFT code", "energy_above_hull_meV_per_atom": 36, "magnetic_order": "none"}, "notes_on_the_results": {"notes": ["The highest energy at which Cs 5p holds most of the states is −5.95 eV, and the next band begins 4.95 eV above that. The highest energy at which Rb 4p holds most of the states is −8.95 eV, and the next band begins 2.60 eV above that.", "The rest of the states lies in shells that aren't named, such as most elements' outer s, or in no orbital, as between the atoms. At the conduction-band bottom it is so large that the named shells are a poor description. Most metals' empty p shells aren't projected on, so their neighbours' counts and shares take in part of that weight.", "The remaining notes are on the crystal's structure and ground state.", "Another structure of this formula, one from Alexandria in space group R-3m, lies 10 meV per atom below the crystal."]}, "run_times": {"this_property": ["Our DFT code, r²SCAN+rVV10 single point with density of states (4 atoms, 100 k-points, 968-point k-mesh for the density of states): 22 s on 4 vCPUs (Intel Xeon)."]}}